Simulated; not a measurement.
{"formula": "AgAlSe2", "space_group": "I-42d", "property": "band gap's change with temperature", "method": {"name": "the non-adiabatic theory of Allen, Heine and Cardona, with r²SCAN's electrons and harmonic phonons from displaced atoms in a supercell, and a learned potential's thermal expansion", "program": "VASP 6.6.1, with our DFT code for the Born charges, the electronic permittivity and the expansion's effect on the gap; UPET 0.3.1 for the learned potentials; phonopy 4.13.0 to test the phonons; and our own scripts for the force constants, the longest polar waves, Fröhlich's estimate and the expansion", "known_error": "In our tests on tetrahedral group IV, III–V and II–VI semiconductors, 12 slopes near 300 K were typically 12% off measurement, mostly too gentle, and 15 zero-point shifts 40% off (most against the values in Miglio et al., arXiv:2011.12765), mostly too large in size, but other crystals may err far more: in LiH the method missed nearly all of the gap's measured fall from 0 to 300 K."}, "notes": ["Each shift, and each change of the cell, is from the static crystal, whose atoms are at rest. A band edge's shift is positive upward in energy. The edges' wave vectors are the ground state's, and a real or warm crystal may order its valleys otherwise. Excitons, spin–orbit coupling and the phonons' anharmonicity are left out.", "The thermal expansion is by the quasi-harmonic approximation to first order, in the learned potential PET-OMAD, on a structure that the potential relaxed and DFT didn't. Its strains are put on the cell that is given, and DFT gives their effect on the gap.", "Such potentials' expansions are typically 10 to 20% off measurement, and sometimes far more, and they often err on which axis expands more.", "The phonons were calculated in one supercell, of 64 atoms and with one wave vector for its electrons, and interpolated to a mesh of 18×18×18, with a correction for longer polar waves.", "The interpolation has the atoms' dipoles but not their quadrupoles, which overstates the piezoelectric coupling to sound, and can steepen the gap's fall by a few hundredths of a meV/K.", "The real gap of some compounds of Ag widens with warming. If this is such a crystal, even the slope's sign may be wrong. After our tests, and with our DFT code, this method gave PbTe +0.03 meV/K in all and −0.08 at a fixed lattice, against a measured +0.3 to +0.5 (quoted in arXiv:1809.02643).", "Fröhlich's binding, αħω, is what the field of the polar phonons alone would give a carrier at its band edge, and is only for comparison. Its mass is the square of the mean of √m over directions and over the edge's bands, a polar phonon's energy from the edge.", "The gap at 300 K is the ground state's gap plus the shift, so it has that gap's error.", "The remaining notes are on the crystal's structure and ground state.", "r²SCAN puts Cu's and Ag's filled d levels too high, so such a compound's gap is typically 0.6 to 1.1 eV too narrow, and can close."], "structure": {"cell": {"a": 6.001, "c": 10.935}, "sites": [["Ag", "4a", 0, 0, 0], ["Al", "4b", 0, 0, 0.5], ["Se", "8d", 0.2875, 0.25, 0.125]], "relaxed_in": "r²SCAN", "starting_structure": "a measured one from the Crystallography Open Database"}, "values": {"slope_at_300_K_meV_per_K": -0.32, "zero_point_shift_meV": -89, "shift_at_300_K_meV": -143, "change_from_0_to_300_K_meV": -54, "band_gap_at_300_K_in_r²SCAN_eV": 1.64, "by_vibrations_at_a_fixed_lattice": {"slope_at_300_K_meV_per_K": -0.26, "zero_point_shift_meV": -73, "shift_at_300_K_meV": -117}, "by_thermal_expansion": {"slope_at_300_K_meV_per_K": -0.07, "zero_point_shift_meV": -16, "shift_at_300_K_meV": -26}, "valence_edge_at_a_fixed_lattice": {"at": "Γ", "slope_at_300_K_meV_per_K": 0.12, "zero_point_shift_meV": 45, "shift_at_300_K_meV": 61}, "conduction_edge_at_a_fixed_lattice": {"at": "Γ", "slope_at_300_K_meV_per_K": -0.14, "zero_point_shift_meV": -28, "shift_at_300_K_meV": -56}, "frohlich_coupling": {"hole": 0.9, "electron": 0.4}, "frohlich_binding_meV": {"hole": 28, "electron": 13}, "frohlich_mass_m_e": {"hole": 0.8, "electron": 0.16}, "mean_electronic_permittivity": 6.1, "mean_static_permittivity": 8.5, "mean_polar_phonon_meV": 31, "mean_phonon_meV": 21, "rms_displacement_along_one_axis_pm": {"Al": {"0 K": 5.3, "300 K": 10.9}, "Se": {"0 K": 4.5, "300 K": 12.0}, "Ag": {"0 K": 5.6, "300 K": 17.9}}, "volume_change_in_a_learned_potential_percent": {"0 K": 0.48, "300 K": 0.82}, "axes_change_at_300_K_in_a_learned_potential_percent": {"a": 0.49, "c": -0.17}}, "measured": ["The measured band gap is 2.55 eV, at an unstated temperature, taken here to be of the form with space group I-42d (quoted by Jaffe and Zunger, Physical Review B, 1984).", "A measured gap includes the effects of vibrations and of spin–orbit coupling, which usually narrow it, and an optical one is lower again by the exciton's binding. Where the gap is indirect, a value that isn't said to be direct or indirect may be the lowest direct gap.", "Measured: band gap 2.55 eV."], "ground_state": {"method": "r²SCAN", "program": "our DFT code", "energy_above_hull_meV_per_atom": 0, "band_gap_eV": 1.79, "magnetic_order": "none"}, "notes_on_the_results": {"notes": ["A second learned potential, PET-MAD, gives its own expansion, likewise of a structure that it relaxed, which moves the gap by −14 meV at 0 K and −20 meV at 300 K, with a slope of −0.049 meV/K.", "Halving that mesh moves the shifts at 0 and 300 K by 8 and 5 meV, and the slope by 0.06 meV/K.", "In VASP's runs for the vibrations, the gap between the wave vectors of the ground state's edges is 1.76 eV before any shift."]}, "run_times": {"this_property": ["Our DFT code, r²SCAN single point, 8 runs (8 atoms): from 7 s (75 k-points) to 12 s (200 k-points) on 4 vCPUs, summing to 70 s.", "Our DFT code, r²SCAN DFPT permittivity and Born charges with their ground state (8 atoms, 75 k-points, 672-point k-mesh for the field's response in a reduced basis): 4.2 min on 16 vCPUs (AMD EPYC).", "The learned potential PET-OMAD, relaxation, and quasi-harmonic phonons in supercells (8-atom unit cell): 1.8 min on 4 vCPUs (AMD EPYC).", "Our DFT code, r²SCAN single point with band energies, 10 runs (8 atoms, 75 k-points): from 8 s to 18 s (both of those: bands at 37 k-points) on 4 vCPUs, summing to 1.8 min.", "The learned potential PET-MAD, relaxation, and quasi-harmonic phonons in supercells (8-atom unit cell): 3.3 min on 4 vCPUs (AMD EPYC)."]}}